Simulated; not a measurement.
{"formula": "Ba2MgCuZn2", "space_group": "Ibam", "property": "orbital make-up of the electronic states", "method": {"name": "r²SCAN, with Löwdin's projections of the states", "program": "our DFT code", "known_error": "In our tests on 61 crystals, our DFT code and VASP agreed within 0.05 eV on a centre and 1 point on a share nine times in ten, but another choice of orbitals often changes a share by 10 to 60% of itself, and typically moves a centre by 0.1 eV, or by 0.3 for an early metal's d and 0.7 for a metal's p."}, "notes": ["Our DFT code projects the states on free atoms' orbitals, made orthogonal by Löwdin's method, and our own script averages over energy, so counts and shares are approximate.", "A shell's centre is the mean energy of the middle 80% of its filled states, over all its element's atoms, and its marks are the means around their 10% and 90% points. Its count includes its share of the bonds, so a formally empty shell has one too.", "In our tests against measurement (in arXiv:1505.05245 and arXiv:2007.11150), r²SCAN put the d states of Zn and Cd 1.6 to 3.2 eV too high.", "Energies are from the Fermi level, and states are counted down to −12 eV, or −17 for Ba 5p and Zn 3d. A shell may have gaps between its marks, so its centre is a mean and needn't be a level. Weight in a distant band can pull a mark far out, and the centre too.", "Densities of states are of both spins, and are converged to about 5%, except beside narrow peaks and in dips. Those at the Fermi level are averaged over about 0.1 eV, so beside a steep edge they take in its tail.", "The rest of the states lies in shells that aren't named, such as most elements' outer s, or in no orbital, as between the atoms. Most metals' empty p shells aren't projected on, so their neighbours' counts and shares take in part of that weight.", "The empty d shell of Ba is projected on for the shares, and not for the counts.", "The d shell of Ba is wide enough to take in part of the neighbours' states, so its weight at the Fermi level can be too high.", "These states are calculated without spin–orbit coupling, which would split Ba 5p."], "caution": "The crystal's structure or ground state is in some doubt; see the notes after the results.", "structure": {"cell": {"a": 7.205, "b": 14.749, "c": 6.507}, "sites": [["Ba", "8j", 0.2226, 0.3369, 0], ["Mg", "4a", 0, 0, 0.25], ["Cu", "4b", 0.5, 0, 0.25], ["Zn", "8j", 0.2229, 0.5768, 0]], "relaxed_in": "r²SCAN", "starting_structure": "a calculated one from the Alexandria database"}, "values": {"filled_shells": {"Ba 5p": {"electrons_per_atom": 6.0, "centre_eV": -14.19, "lower_mark_eV": -14.4, "upper_mark_eV": -14.0}, "Cu 3d": {"electrons_per_atom": 9.8, "centre_eV": -2.87, "lower_mark_eV": -3.4, "upper_mark_eV": -2.4}, "Zn 3d": {"electrons_per_atom": 10.0, "centre_eV": -7.23, "lower_mark_eV": -7.3, "upper_mark_eV": -7.2}}, "states_at_the_fermi_level_per_eV_per_atom": 0.69, "mean_states_per_eV_per_atom_in_ranges_from_the_fermi_level": {"−1.5 to 0 eV": 0.52, "−0.3 to 0 eV": 0.72, "0 to 0.3 eV": 0.59, "0 to 1.5 eV": 0.71}, "shares_at_the_fermi_level_percent": {"Ba 5d": 58, "Cu 3d": 2, "the rest": 39}, "states_at_the_fermi_level_per_eV_per_atom_of_its_element": {"Ba 5d": 1.2, "Cu 3d": 0.093, "Zn 3d": 0.006}}, "ground_state": {"method": "r²SCAN", "program": "our DFT code", "energy_above_hull_meV_per_atom": 85, "magnetic_order": "ferromagnetic"}, "notes_on_the_results": {"notes": ["Within 1.5 eV of the Fermi level the density of states, per eV and atom and averaged over about 0.1 eV, is highest (1.03) at +0.70 eV. Within 1.5 eV of the Fermi level it is lowest (0.32) at −1.20 eV.", "The remaining notes are on the crystal's structure and ground state.", "DFT often gives a metal weak moments that the real one lacks, so this one's may not be real."]}, "run_times": {"this_property": ["Our DFT code, r²SCAN single point with density of states, 2 runs (12 atoms, 6×6×6 k-mesh, 11×11×11 k-mesh for the density of states, spin-polarised): 1.9 to 2.2 min each on 16 vCPUs (AMD EPYC).", "Of these, the runs added for the analysis of the shells (methods run: r²SCAN) used 35 vCPU-minutes.", "Of these, the runs added for the analysis of the Fermi level (methods run: r²SCAN) used 30 vCPU-minutes.", "A calculation may also rest on runs that weren't added for it."]}}